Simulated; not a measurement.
{"formula": "La4ZnAl3", "space_group": "R-3m", "property": "electric field gradients and quadrupole couplings", "method": {"name": "r²SCAN", "program": "dft", "known_error": "In our tests on 74 crystals, 83 quadrupole couplings of various elements lay typically 10% from the measured ones, and within 25% four times in five, though small ones can be far off."}, "notes": ["The gradients are for atoms at rest. Vzz is the tensor's principal value of largest size. A coupling is the size of eQVzz/h, for the isotope's tabulated quadrupole moment Q (Stone, IAEA, INDC(NDS)-0833, 2021). A site's number counts its element's sites in the structure's order."], "caution": "Some of these results are doubtful; see the notes after them.", "values": {"sites": {"La1": {"Vzz_1e21_V_per_m2": 0.06, "asymmetry": 0.0, "isotope": "139La", "quadrupole_coupling_size_MHz": 0.299, "highest_NQR_line_MHz": 0.064}, "La2": {"Vzz_1e21_V_per_m2": -0.28, "asymmetry": 0.0, "isotope": "139La", "quadrupole_coupling_size_MHz": 1.37, "highest_NQR_line_MHz": 0.294}, "Zn": {"Vzz_1e21_V_per_m2": 0.53, "asymmetry": 0.0, "isotope": "67Zn", "quadrupole_coupling_size_MHz": 1.56, "highest_NQR_line_MHz": 0.467}, "Al1": {"Vzz_1e21_V_per_m2": -0.15, "asymmetry": 0.0, "Vzz_axis": "along c (towards a neighbouring La)", "isotope": "27Al", "quadrupole_coupling_size_MHz": 0.524, "highest_NQR_line_MHz": 0.157}, "Al2": {"Vzz_1e21_V_per_m2": 0.06, "asymmetry": 0.0, "Vzz_axis": "along c (towards a neighbouring La)", "isotope": "27Al", "quadrupole_coupling_size_MHz": 0.214, "highest_NQR_line_MHz": 0.064}}}, "structure": {"cell": {"a": 5.377, "c": 26.382}, "sites": [["La", "6c", 0, 0, 0.1232], ["La", "6c", 0, 0, 0.3731], ["Zn", "3a", 0, 0, 0], ["Al", "3b", 0, 0, 0.5], ["Al", "6c", 0, 0, 0.2495]], "relaxed_in": "r²SCAN", "starting_structure": "a calculated one from the Alexandria database"}, "ground_state": {"method": "r²SCAN", "program": "dft", "energy_above_hull_meV_per_atom": 65, "magnetic_order": "none"}, "notes_on_the_results": {"notes": ["By Löwdin's projections, Al1's p orbital along the axis of Vzz holds 0.70 electrons, and the two across it 0.69 each on average; Al2's p orbital along the axis of Vzz holds 0.75 electrons, and the two across it 0.76 each on average. These counts move charge from anions to cations, so they compare only between sites with like neighbours, and to about 0.03 electron. In our tests an imbalance of under 0.2 electron followed the gradient poorly.", "At La1, La2 and Zn, a coarser mesh of k-points may change the gradient by up to a quarter, or by 0.04 × 10²¹ V/m² where it is small."]}, "run_times": {"this_property": ["r²SCAN single point with electric field gradients (8 atoms, 2,048 k-points): 15 s on 16 vCPUs (AMD EPYC).", "r²SCAN single point with electric field gradients (8 atoms, 864 k-points): 25 s on 4 vCPUs (Intel Xeon).", "r²SCAN single point (8 atoms, 500 k-points): 33 s on 4 vCPUs (Intel Xeon).", "Together these used 7.9 vCPU-minutes."]}}